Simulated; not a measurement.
{"title": "Selective deposition: the packing of a layer of SiMe₃(NMe₂) [(dimethylamino)trimethylsilane] on amorphous SiO₂ with 4.1 OH per nm²", "series": [{"series": "Selective deposition: a layer of SiMe₃(NMe₂) [(dimethylamino)trimethylsilane] on each surface", "what_changes": "the surface"}, {"series": "Selective deposition: a layer of each inhibitor on amorphous SiO₂ with 4.1 OH per nm²", "what_changes": "the inhibitor"}], "layer": "a layer of SiC₃H₉ from SiMe₃(NMe₂), held by Si–O bonds, in place of some of the face's H", "equation": "SiMe₃(NMe₂) + H* → SiC₃H₉* + C₂H₇N", "notation": "A star marks what is bound to the surface.", "method": {"slab": "The slab was cut from a glass that the learned potential PET-MAD-S 1.6 quenched from the melt, and that r²SCAN+rVV10 relaxed to zero stress. Its lower part is held, and the cut bonds there are capped with H or OH. That potential chose which silanols to condense, and annealed the top, and r²SCAN+rVV10 then chose among several forms. For this record DFT relaxed all but the 34 held atoms of the slab's 101 (Si₂₉H₁₂O₆₀), in a periodic cell of 12.05 by 12.04 Å at 91° (1.45 nm²) that is 27.5 Å high.", "dft": "Plane-wave PAW DFT, with a cutoff of 540 eV (around which the plane waves fade out), the Γ point alone, Gaussian smearing of 0.01 eV and a dipole correction. Each gas is one molecule in a box, at the same cutoff. Structures were converged on r²SCAN+rVV10's own forces, nearly always to 0.04 eV/Å, and to 0.1 unless a doubt says otherwise, by our optimiser, in which a learned potential only chooses the next point. Each energy is then a single point with a search for lower electronic states, magnetic ones included. The values in HSE06-D3(BJ), optB88-vdW, rev-vdW-DF2 and ωB97M-V are such single points on r²SCAN+rVV10's structures, and not those methods' own minima or saddles.", "form": "Its form is the product of a first reaction on the clean face: exchange of its NMe₂ with the face's O–H.", "search": "Molecules were added one at a time, from 405 starts in all, which the potential PET-MAD (PET-MAD-S 1.6, learned from r²SCAN without spin), with D3(BJ) added, relaxed and ranked. In that search each took the lowest site that was left, and the earlier ones kept theirs, though DFT may have preferred other sites at each coverage. The best were also annealed from 450 K with a second learned potential. At each listed coverage DFT took a few steps from the best few of each search, and relaxed the lowest. A lower packing may exist.", "lower_forms": "In r²SCAN+rVV10, the search for another inhibitor's layer, of the same fragments, found the cell with 5 molecules 0.23 eV lower. In r²SCAN+rVV10, a start from the packing of an inhibitor with other tails found the cell with 3 molecules 0.20 eV lower and the cell with 4 molecules 0.15 eV lower. DFT relaxed each such form, in which molecules or protons have moved, and perhaps some of the face's own atoms and bonds. The energies below are the lowest forms', but the structures, their other properties and the run times are the first search's. The energy of taking one molecule from the full layer, or of filling its hole, doesn't use that other inhibitor's packing."}, "known_errors": ["This method's transition states missed our check against measurements: r²SCAN+rVV10 put 18 of 19, mostly of small molecules on silicon and metals, lower against the gas than experiments do, and was off by 0.38 eV on average (76% of their mean size, or 3.7 decades in a rate at 250 °C), and rev-vdW-DF2 by 0.30 eV (59%). A second check judged r²SCAN+rVV10's mean errors by pass marks that we fixed beforehand. Its measurements are mostly of small molecules, and its desorptions mostly of weakly bound ones, near 200 K. The 55 free-energy barriers to desorption from metals were 22% off, mostly too high, which passes, but is no better than guessing one value for all (rev-vdW-DF2 was 30% off, mostly too low, and misses). Without Au and Ag r²SCAN+rVV10's error is 32%, which would miss. The 31 on bare oxides and graphite were 18% off, which passes (rev-vdW-DF2 was 29% off, and misses). The 20 prefactors of desorption were 1.5 decades off, mostly too high, which only just passes, but is no better than guessing one value for all. The 16 free-energy barriers to a first reaction on metals were 26% off, mostly too low, which misses (rev-vdW-DF2 was 26% off, mostly too low, and misses). The 14 free-energy barriers to a layer's decomposition on metals were 51% off, mostly too high, which misses, and is no better than guessing one value for all (rev-vdW-DF2 was 50% off, and misses). The worst was four times too high, in a perfect layer that left its fragments no free site, and 3 more layers gave no value. The 10 chances that a precursor reacts at a collision were 4.2 decades off, too high in 8, which misses, and is no better than guessing one value for all (rev-vdW-DF2 was 4.0 decades off, too high in 8, and misses). About half of those references are our estimates from the dose that saturates a face, whereas the calculation is for its best site. The 12 chances that H₂ or CH₄ reacts at a collision with a metal were 1.6 decades off, too high in 12, which passes (rev-vdW-DF2 was 1.0 decades off, too high in 10, and passes). The 43 full layers' densities were 27% off, which misses. On metals the outcome was right for 42 of 43 molecules that react on heating, and 18 of 27 that leave whole, which misses. Another 5 of its slowest cases hadn't ended. No rate was checked for a precursor of Mo, Ru or Hf, on a native oxide, or for any precursor on a layer.", "Of 30 random early layers that were searched again, twice as hard and from another seed, 28 (nine on conductors) were compared in r²SCAN+rVV10, as the other two had since been given another form. The full layer's count changed in 10 (36%), by one molecule in seven and by two in three, so its density is rough. At the same coverage the mean energy of adding moved by 0.05 eV on average (4% of its mean size), either way. The first molecule's moved by over 0.1 eV in five, and by 0.69 eV (32%) at most.", "This is one patch of 1.5 nm² of one glass, whose sites differ from each other and from other patches'. It has strained small rings, and hollows about 5 Å deep.", "Every molecule takes one form, that of the first on the clean face, and counts only if it lies about as close to the face as that. Later reactions, such as further bonds to the face or cross-links, are left out, as are the barriers to adding each molecule. The cell holds a whole number of molecules, so the density comes in steps of 0.69 per nm². A real layer has disorder and gaps that so small a cell can't show.", "Energies are electronic ones, extrapolated to no smearing, with no zero-point, thermal or entropy terms and no spin–orbit coupling. They hold for this slab and coverage, and the slab's size wasn't varied for this case.", "These are calculated steps on ideal slabs, and no forecast of whether or where a film grows, even where the methods agree. A rule that we built on such steps called 22 of 50 published cases of selective deposition rightly (44%), where always saying “no selectivity” gets 25.", "The SiO₂ slab isn't in its lowest form. The values here count from the slab as it was prepared, unless they say otherwise."], "coverages": {"about": "An energy of adding is the equation's, for each molecule that was added since the row before, and is negative where that is favourable. Heights are those of each molecule's top atom above the clean face's four highest heavy atoms. The hidden share and the widest opening (a circle's diameter) are of the molecules' van der Waals spheres, seen from straight above. The spacing is the mean distance to the nearest molecule's foot. Charges are Bader's, for each molecule's largest fragment. All but the energies are r²SCAN+rVV10's.", "in_order": [{"molecules": 0, "per_nm2": 0.0, "protons_on_the_face": {"O–H": 6}, "dipole_e_Å": -0.49, "levels_from_the_vacuum_eV": {"highest_filled": -8.16, "lowest_empty": -1.93}}, {"molecules": 1, "per_nm2": 0.7, "energy_of_adding_eV": {"r²SCAN+rVV10": -1.06, "rev-vdW-DF2": -0.97, "optB88-vdW": -1.11, "HSE06-D3(BJ)": -1.11, "ωB97M-V": -1.06}, "bonds_to_the_face": {"Si–O": {"for_each_molecule": 1.0, "mean_Å": 1.65}}, "heights_Å": [2.7], "spacing_Å": 12.0, "hidden_share": 0.2, "widest_opening_Å": 10.1, "charge_e": 0.88, "protons_on_the_face": {"O–H": 5}, "dipole_e_Å": -0.42, "levels_from_the_vacuum_eV": {"highest_filled": -7.62, "lowest_empty": -1.82}}, {"molecules": 2, "per_nm2": 1.4, "bonds_to_the_face": {"Si–O": {"for_each_molecule": 1.0, "mean_Å": 1.68}}, "heights_Å": [3.0, 3.0], "spacing_Å": 5.7, "hidden_share": 0.39, "widest_opening_Å": 6.6, "charge_e": 0.88, "protons_on_the_face": {"O–H": 4}, "dipole_e_Å": -0.28, "levels_from_the_vacuum_eV": {"highest_filled": -7.23, "lowest_empty": -1.64}}, {"molecules": 3, "per_nm2": 2.1, "bonds_to_the_face": {"Si–O": {"for_each_molecule": 1.0, "mean_Å": 1.68}}, "heights_Å": [2.9, 2.9, 3.0], "spacing_Å": 5.6, "hidden_share": 0.6, "widest_opening_Å": 5.1, "charge_e": 0.87, "protons_on_the_face": {"O–H": 3}, "dipole_e_Å": -0.11, "levels_from_the_vacuum_eV": {"highest_filled": -7.07, "lowest_empty": -1.44}}, {"molecules": 4, "per_nm2": 2.8, "is": "the full layer", "bonds_to_the_face": {"Si–O": {"for_each_molecule": 1.0, "mean_Å": 1.67}}, "heights_Å": [2.8, 2.9, 3.3, 3.6], "spacing_Å": 5.1, "hidden_share": 0.79, "widest_opening_Å": 3.2, "charge_e": 0.87, "protons_on_the_face": {"O–H": 2}, "dipole_e_Å": 0.06, "levels_from_the_vacuum_eV": {"highest_filled": -6.93, "lowest_empty": -1.22}}, {"molecules": 5, "per_nm2": 3.4, "is": "one more than the full layer", "bonds_to_the_face": {"Si–O": {"for_each_molecule": 1.0, "mean_Å": 1.67}}, "heights_Å": [2.2, 3.0, 3.3, 3.5, 4.1], "spacing_Å": 4.2, "hidden_share": 0.89, "widest_opening_Å": 2.1, "charge_e": 0.86, "protons_on_the_face": {"O–H": 1}, "dipole_e_Å": 0.29, "levels_from_the_vacuum_eV": {"highest_filled": -6.62, "lowest_empty": -0.96}}]}, "full_layer": {"criterion": "By our own criterion the layer is full once further molecules would each gain over 0.5 eV less than the first, on average. That is the least limit that we use.", "molecules": 4, "per_nm2": 2.8, "count_by_each_method_among_the_listed_coverages": {"r²SCAN+rVV10": 4, "rev-vdW-DF2": 4, "optB88-vdW": 4, "HSE06-D3(BJ)": 4, "ωB97M-V": 4}}, "values": [{"quantity": "the energy of adding the first molecule", "eV": {"r²SCAN+rVV10": -1.06, "rev-vdW-DF2": -0.97, "optB88-vdW": -1.11, "HSE06-D3(BJ)": -1.11, "ωB97M-V": -1.06}, "agreement": "The slab's 5 methods with dispersion agree on the sign, and span 0.14 eV, or 13% of r²SCAN+rVV10's value."}, {"quantity": "the mean energy of adding a molecule, up to the full layer", "eV": {"r²SCAN+rVV10": -0.93, "rev-vdW-DF2": -0.85, "optB88-vdW": -1.02, "HSE06-D3(BJ)": -1.0, "ωB97M-V": -0.96}, "agreement": "The slab's 5 methods with dispersion agree on the sign, and span 0.17 eV, or 18% of r²SCAN+rVV10's value."}], "structure": {"about": "The full layer as r²SCAN+rVV10 relaxed it, in Å, without the hydrogens on carbon. The vacuum lies along +z.", "cell_in_the_plane": [[12.05, 0.0], [-0.18, 12.04]], "molecules": ["Si 12.29 0.55 16.83; C 12.47 -1.29 17.00; C 13.71 1.33 15.92; C 12.08 1.22 18.56", "Si 5.56 3.43 16.79; C 4.86 2.08 17.86; C 6.03 4.88 17.85; C 4.40 3.91 15.41", "Si 7.42 10.27 16.78; C 8.96 9.26 16.92; C 7.68 11.89 17.66; C 5.96 9.40 17.53", "Si 11.61 5.19 17.57; C 11.37 6.84 18.40; C 10.23 4.05 18.08; C 13.33 4.58 17.96"], "atoms_of_the_face_that_they_are_bonded_to": "O 7.10 10.52 15.14; O 10.93 0.88 15.94; O 6.99 2.89 16.08; O 11.53 5.35 15.91"}, "run_times": ["search for a layer's packing with the learned potential PET-MAD and D3(BJ), 6 runs (114 to 179 atoms): 258 to 508 s each on 32 vCPUs (AMD EPYC, Intel Xeon).", "r²SCAN+rVV10 relaxation, with the learned potential PET-MAD choosing the steps, 3 runs (101 to 137 atoms): 23 to 81 s each on 16 vCPUs (AMD EPYC).", "r²SCAN+rVV10 single point, with a search for lower electronic states, 8 runs (101 to 161 atoms): 42 to 70 s each on 16 vCPUs (AMD EPYC).", "anneals by molecular dynamics, and relaxations with a learned potential, and not DFT, 5 runs (113 to 161 atoms): 126 to 165 s each on one shared H100.", "r²SCAN+rVV10 start of a relaxation, with the learned potential PET-MAD choosing the steps, 25 runs (113 to 161 atoms): 28 to 75 s each on 16 vCPUs (AMD EPYC).", "r²SCAN+rVV10 relaxation of a molecule in the DFT code, with the learned potential PET-MAD choosing the steps, 2 runs (10 to 22 atoms): 27 to 44 s each on 8 vCPUs (AMD EPYC).", "r²SCAN+rVV10 single point of a molecule in the DFT code, with a search for lower electronic states, 2 runs (10 to 22 atoms): 27 to 49 s each on 8 vCPUs (AMD EPYC).", "search for a layer's weakest molecule with the learned potential PET-MAD and D3(BJ) (153 atoms): 95 s on 16 vCPUs (AMD EPYC).", "rev-vdW-DF2 single point, with a search for lower electronic states, 7 runs (101 to 161 atoms): 34 to 99 s each on 16 vCPUs (AMD EPYC, Intel Xeon).", "optB88-vdW single point, with a search for lower electronic states, 7 runs (101 to 161 atoms): 28 to 40 s each on 16 vCPUs (AMD EPYC).", "HSE06-D3(BJ) single point, with a search for lower electronic states, 7 runs (101 to 161 atoms): 12 to 21 s each on one H200.", "ωB97M-V single point, with a search for lower electronic states, 7 runs (101 to 161 atoms): 25 to 32 s each on one H200.", "rev-vdW-DF2 single point of a molecule in the DFT code, with a search for lower electronic states, 2 runs (10 to 22 atoms): 16 to 26 s each on 8 vCPUs (AMD EPYC).", "optB88-vdW single point of a molecule in the DFT code, with a search for lower electronic states, 2 runs (10 to 22 atoms): 15 to 25 s each on 8 vCPUs (AMD EPYC).", "HSE06-D3(BJ) single point of a molecule in the DFT code, with a search for lower electronic states (22 atoms): 11 s on one H200.", "ωB97M-V single point of a molecule in the DFT code, with a search for lower electronic states (22 atoms): 22 s on one H200.", "HSE06-D3(BJ) single point of a molecule in the DFT code, with a search for lower electronic states (10 atoms): 18 s on 8 vCPUs (AMD EPYC).", "ωB97M-V single point of a molecule in the DFT code, with a search for lower electronic states (10 atoms): 42 s on 8 vCPUs (AMD EPYC)."]}